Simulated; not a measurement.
{"material": "amorphous B₀.₈Ti₀.₂O₁.₃₇N₀.₁₅ on Si", "family": "amorphous insulators on silicon, germanium and other cubic channels", "design": {"channel": "Si", "host": "B", "guest": "Ti", "share": 0.2, "nitrogen": 0.1}, "what": "one periodic stack of amorphous B₀.₈Ti₀.₂O₁.₃₇N₀.₁₅ and Si(001), with two interfaces", "formula": "Ti11B44N10O89Si88", "method": "A stack is periodic, with two abrupt interfaces on Si(001), and has no native oxide, interlayer, hydrogen or fixed charge. The insulator has just enough extra anions to take the electrons of the faces' cut bonds. The insulator was melted and quenched between the faces by the learned potential PET-MAD, with every mass set to 25 u, under restraints that keep the channel whole, its back bonds free of anions, the anions apart and the film unpolarised. Then r²SCAN relaxed it for up to about eight steps at one k-point, with the channel's inner planes held, and lined up the two sides by the potentials at their atoms. The insulator's edges are medians over 6 cells of the glass alone, which PET-MAD quenched and r²SCAN relaxed. They are from PBE0 with 1/ε∞ of exact exchange, in one snapshot of PET-MAD's zero-point and 300 K vibrations. The channel's edges are HSE06's at r²SCAN's lattice, with the valence edge raised as spin–orbit coupling raises r²SCAN's. The code is our DFT code, but for the channel's lattice and spin–orbit shift and the glass's ε∞, which are VASP's.", "check_against_measurements": {"summary": "This method failed its check, against internal photoemission from one group on 12 channels and photoemission from seven groups on silicon. Between channels, a change in the insulator's conduction edge over the channel's valence edge was 0.68 eV off (root mean square), where 0.5 was allowed and predicting no change gives 0.70. A change of insulator was 0.69 eV off for electrons, against 0.64, and 0.87 for holes, against 0.92. Without silica, both were about twice as far off as predicting no change. Against internal photoemission, the conduction edges of insulators other than silica lay 0.5 eV too low on silicon, on average, and 0.5 eV too high on germanium. Barriers for holes were 0.7 eV too high on average, and Al₂O₃'s and HfO₂'s on silicon 0.9 to 2.3 eV too high. Nine of the alloy channels weren't compared, SiGe among them. The channel's gap, which the barrier for electrons subtracts, is unchecked, as are the density, the permittivity and the bonds.", "properties": {}}, "caveats": ["The potential feels no long-range field, and it sets where the ions near the interface end up, and so the interface's dipole. Melting eight pairs again in r²SCAN moved their mean barriers by up to 0.7 eV, and the standard errors leave that out.", "A stack has a gap if r²SCAN gives it over 0.3 eV at its one k-point. The others are averaged in, and the mean is unsound if they are the majority.", "By our own rule, a cell is partly crystallised if its cations' strongest Bragg peak is over half a perfect crystal's. Glassy ones have 0.15 to 0.4 of it, and some lie between.", "The hybrid's gaps of these glasses can miss those of real films by about 2 eV either way. Silica's is 9.9 eV against a measured 8.9 (Afanas'ev and Stesmans, 2000)."], "this_stack": {"electron_barrier_ev": 1.829, "hole_barrier_ev": 3.841, "r2scan_gap_at_one_k_point_ev": 0.757}, "mean_of_all_stacks": {"electron_barrier_ev": 1.487, "hole_barrier_ev": 4.179, "percent_with_a_gap": 60.0}, "partly_crystallised": false, "strongest_bragg_peak_of_the_cations": 0.156, "mean_atom_of_the_channel_faces": {"bonds_to_insulator_anions": 2.0, "bonds_to_insulator_cations": 0.0, "bonds_along_the_face": 0.0, "share_with_under_four_bonds": 0.062}, "largest_force_left_ev_angstrom": 0.14, "quench_ps": 13.8, "structure_from_learned_potential": {"lattice_angstrom": [[10.88, 0.0, 0.0], [0.0, 10.88, 0.0], [0.0, 0.0, 32.673]], "sites_fractional": [["Si", 0.0212, 0.0114, 0.4171], ["Si", 0.2236, 0.2224, 0.4139], ["Si", 0.9997, 0.5028, 0.4146], ["Si", 0.2224, 0.7217, 0.4311], ["Si", 0.5144, 0.0035, 0.4084], ["Si", 0.7983, 0.2919, 0.4128], ["Si", 0.5237, 0.517, 0.4177], ["Si", 0.7261, 0.7246, 0.4136], ["Si", 0.1243, 0.3739, 0.3744], ["Si", 0.3708, 0.1206, 0.3726], ["Si", 0.1225, 0.858, 0.3781], ["Si", 0.3693, 0.6287, 0.3811], ["Si", 0.6315, 0.3782, 0.375], ["Si", 0.8845, 0.1273, 0.3749], ["Si", 0.6324, 0.8709, 0.3706], ["Si", 0.8731, 0.6229, 0.3732], ["Si", 0.0026, 0.251, 0.3318], ["Si", 0.2434, 0.9905, 0.3339], ["Si", 0.9978, 0.7496, 0.333], ["Si", 0.2534, 0.5026, 0.3351], ["Si", 0.5008, 0.2504, 0.334], ["Si", 0.7554, 0.0038, 0.3327], ["Si", 0.4943, 0.7468, 0.3341], ["Si", 0.7502, 0.4996, 0.3316], ["Si", 0.125, 0.125, 0.2914], ["Si", 0.375, 0.375, 0.2914], ["Si", 0.125, 0.625, 0.2914], ["Si", 0.375, 0.875, 0.2914], ["Si", 0.625, 0.125, 0.2914], ["Si", 0.875, 0.375, 0.2914], ["Si", 0.625, 0.625, 0.2914], ["Si", 0.875, 0.875, 0.2914], ["Si", 0.0, 0.0, 0.2497], ["Si", 0.25, 0.25, 0.2497], ["Si", 0.0, 0.5, 0.2497], ["Si", 0.25, 0.75, 0.2497], ["Si", 0.5, 0.0, 0.2497], ["Si", 0.75, 0.25, 0.2497], ["Si", 0.5, 0.5, 0.2497], ["Si", 0.75, 0.75, 0.2497], ["Si", 0.125, 0.375, 0.2081], ["Si", 0.375, 0.125, 0.2081], ["Si", 0.125, 0.875, 0.2081], ["Si", 0.375, 0.625, 0.2081], ["Si", 0.625, 0.375, 0.2081], ["Si", 0.875, 0.125, 0.2081], ["Si", 0.625, 0.875, 0.2081], ["Si", 0.875, 0.625, 0.2081], ["Si", 0.0, 0.25, 0.1665], ["Si", 0.25, 0.0, 0.1665], ["Si", 0.0, 0.75, 0.1665], ["Si", 0.25, 0.5, 0.1665], ["Si", 0.5, 0.25, 0.1665], ["Si", 0.75, 0.0, 0.1665], ["Si", 0.5, 0.75, 0.1665], ["Si", 0.75, 0.5, 0.1665], ["Si", 0.125, 0.125, 0.1249], ["Si", 0.375, 0.375, 0.1249], ["Si", 0.125, 0.625, 0.1249], ["Si", 0.375, 0.875, 0.1249], ["Si", 0.625, 0.125, 0.1249], ["Si", 0.875, 0.375, 0.1249], ["Si", 0.625, 0.625, 0.1249], ["Si", 0.875, 0.875, 0.1249], ["Si", 0.9926, 0.0026, 0.0859], ["Si", 0.2509, 0.2524, 0.0807], ["Si", 0.9987, 0.5017, 0.0819], ["Si", 0.2544, 0.7492, 0.0842], ["Si", 0.4959, 0.9988, 0.0829], ["Si", 0.7509, 0.2509, 0.0845], ["Si", 0.4953, 0.5023, 0.0826], ["Si", 0.7474, 0.7572, 0.0818], ["Si", 0.1214, 0.3784, 0.0388], ["Si", 0.3765, 0.1207, 0.039], ["Si", 0.1227, 0.8791, 0.0487], ["Si", 0.3737, 0.6286, 0.0391], ["Si", 0.6203, 0.3676, 0.0434], ["Si", 0.8686, 0.1224, 0.0436], ["Si", 0.6214, 0.8829, 0.0396], ["Si", 0.8832, 0.639, 0.0396], ["Si", 0.008, 0.2272, 0.0023], ["Si", 0.2131, 0.018, 0.004], ["Si", 0.0311, 0.7532, 0.9999], ["Si", 0.2229, 0.5302, 0.9987], ["Si", 0.5264, 0.2221, 0.9986], ["Si", 0.7257, 0.0307, 0.9983], ["Si", 0.5239, 0.7313, 0.9986], ["Si", 0.7245, 0.5261, 0.012], ["B", 0.5564, 0.737, 0.5385], ["O", 0.8382, 0.2336, 0.5371], ["Ti", 0.1029, 0.6753, 0.8191], ["O", 0.4897, 0.2616, 0.5028], ["O", 0.9243, 0.2707, 0.9641], ["B", 0.3565, 0.0127, 0.8426], ["O", 0.2387, 0.9711, 0.8425], ["O", 0.9318, 0.0121, 0.781], ["B", 0.141, 0.4808, 0.6493], ["B", 0.8774, 0.76, 0.6253], ["O", 0.7872, 0.7856, 0.4534], ["B", 0.4611, 0.3035, 0.9241], ["O", 0.9514, 0.2358, 0.6104], ["B", 0.117, 0.907, 0.94], ["B", 0.5585, 0.376, 0.6138], ["O", 0.6066, 0.0106, 0.6616], ["O", 0.1223, 0.1189, 0.4273], ["O", 0.7443, 0.1019, 0.6157], ["B", 0.5209, 0.7468, 0.9132], ["O", 0.1515, 0.4745, 0.505], ["O", 0.9303, 0.7783, 0.5199], ["O", 0.1724, 0.5336, 0.8349], ["O", 0.6526, 0.4054, 0.5043], ["O", 0.8836, 0.4937, 0.5246], ["O", 0.084, 0.6372, 0.5695], ["B", 0.5418, 0.3674, 0.4883], ["B", 0.3576, 0.408, 0.5723], ["O", 0.2316, 0.4171, 0.6686], ["O", 0.486, 0.4369, 0.4586], ["B", 0.138, 0.4342, 0.8572], ["O", 0.165, 0.434, 0.8983], ["O", 0.2726, 0.2731, 0.4585], ["O", 0.7547, 0.2296, 0.4576], ["O", 0.8396, 0.7271, 0.6658], ["Ti", 0.2314, 0.7088, 0.5893], ["O", 0.1178, 0.9595, 0.9025], ["O", 0.7118, 0.2623, 0.6946], ["N", 0.0999, 0.5965, 0.4421], ["B", 0.5774, 0.29, 0.8615], ["O", 0.9442, 0.8643, 0.6227], ["B", 0.9745, 0.1289, 0.7901], ["O", 0.2989, 0.755, 0.5416], ["O", 0.4681, 0.6446, 0.8131], ["N", 0.5636, 0.25, 0.9042], ["O", 0.6487, 0.823, 0.5318], ["O", 0.5687, 0.4129, 0.8519], ["O", 0.8407, 0.6858, 0.5953], ["B", 0.1228, 0.0692, 0.5569], ["B", 0.6717, 0.8085, 0.7609], ["B", 0.0437, 0.294, 0.6294], ["N", 0.6419, 0.0226, 0.9048], ["Ti", 0.3345, 0.1926, 0.5011], ["O", 0.9678, 0.1538, 0.8315], ["B", 0.0694, 0.3223, 0.7547], ["O", 0.9394, 0.6507, 0.8161], ["B", 0.6747, 0.3664, 0.6778], ["O", 0.4889, 0.7785, 0.9532], ["B", 0.6912, 0.9081, 0.5598], ["B", 0.1477, 0.6748, 0.6871], ["Ti", 0.868, 0.1241, 0.5787], ["O", 0.1347, 0.2293, 0.6495], ["B", 0.6532, 0.156, 0.9231], ["O", 0.7815, 0.8649, 0.7671], ["O", 0.3928, 0.7612, 0.7563], ["O", 0.0732, 0.3426, 0.8388], ["O", 0.3688, 0.3632, 0.9028], ["B", 0.2758, 0.7284, 0.7465], ["O", 0.6285, 0.6217, 0.9918], ["N", 0.6344, 0.1382, 0.9738], ["O", 0.9645, 0.9692, 0.4612], ["N", 0.2824, 0.6424, 0.4767], ["N", 0.7942, 0.9499, 0.9604], ["B", 0.1625, 0.9061, 0.8674], ["O", 0.7243, 0.0197, 0.4775], ["O", 0.579, 0.6645, 0.6462], ["B", 0.6579, 0.0129, 0.6239], ["B", 0.8905, 0.2362, 0.9242], ["O", 0.4511, 0.902, 0.4392], ["O", 0.1234, 0.6396, 0.9885], ["O", 0.0366, 0.7174, 0.701], ["O", 0.5791, 0.8167, 0.7885], ["O", 0.0488, 0.4221, 0.6286], ["O", 0.8926, 0.3977, 0.4384], ["O", 0.1559, 0.8515, 0.6058], ["B", 0.9048, 0.4927, 0.7462], ["O", 0.1155, 0.1263, 0.9901], ["O", 0.4283, 0.0229, 0.8772], ["O", 0.8633, 0.5823, 0.7135], ["O", 0.2908, 0.3381, 0.5423], ["N", 0.0049, 0.4234, 0.7402], ["O", 0.5347, 0.8368, 0.8848], ["O", 0.1827, 0.7254, 0.7737], ["Ti", 0.5053, 0.16, 0.7854], ["B", 0.3448, 0.9329, 0.4594], ["B", 0.2194, 0.2909, 0.6731], ["O", 0.539, 0.6285, 0.902], ["Ti", 0.842, 0.8957, 0.4903], ["O", 0.7965, 0.9695, 0.5501], ["N", 0.0088, 0.8411, 0.9557], ["O", 0.6494, 0.4711, 0.6978], ["B", 0.4768, 0.7395, 0.7862], ["O", 0.1309, 0.7888, 0.8588], ["O", 0.5912, 0.1173, 0.4303], ["Ti", 0.5777, 0.5759, 0.8495], ["O", 0.1976, 0.3251, 0.7596], ["O", 0.6277, 0.6208, 0.4293], ["B", 0.6886, 0.1158, 0.4567], ["O", 0.4435, 0.2967, 0.9659], ["O", 0.2812, 0.4807, 0.9568], ["O", 0.2545, 0.6993, 0.7058], ["O", 0.9814, 0.2518, 0.8962], ["N", 0.0296, 0.0187, 0.5773], ["B", 0.8322, 0.5874, 0.8097], ["O", 0.2907, 0.2332, 0.7009], ["O", 0.0154, 0.2064, 0.7613], ["O", 0.4807, 0.7064, 0.5064], ["O", 0.2213, 0.9258, 0.964], ["O", 0.4018, 0.0474, 0.8056], ["O", 0.3765, 0.6951, 0.6199], ["B", 0.0056, 0.2481, 0.8553], ["O", 0.4076, 0.2712, 0.7609], ["B", 0.1765, 0.5674, 0.4764], ["O", 0.5932, 0.211, 0.8295], ["O", 0.6593, 0.3685, 0.6337], ["O", 0.7333, 0.6098, 0.8348], ["O", 0.8384, 0.8768, 0.9008], ["B", 0.3546, 0.6989, 0.5086], ["O", 0.1437, 0.6085, 0.6502], ["B", 0.4987, 0.6827, 0.6137], ["O", 0.8222, 0.5041, 0.7788], ["B", 0.272, 0.4263, 0.9191], ["B", 0.9227, 0.6744, 0.6943], ["B", 0.7454, 0.9523, 0.9181], ["O", 0.6535, 0.7316, 0.7276], ["O", 0.6267, 0.9255, 0.5954], ["O", 0.8275, 0.0164, 0.7167], ["B", 0.8906, 0.882, 0.9399], ["O", 0.5495, 0.6796, 0.5752], ["O", 0.6008, 0.0856, 0.7468], ["Ti", 0.6848, 0.632, 0.6867], ["Ti", 0.6896, 0.096, 0.7018], ["B", 0.2276, 0.4488, 0.5353], ["O", 0.2438, 0.862, 0.4555], ["Ti", 0.8124, 0.3624, 0.5029], ["B", 0.045, 0.9076, 0.6014], ["N", 0.4559, 0.3775, 0.595], ["O", 0.2054, 0.1245, 0.5383], ["Ti", 0.9345, 0.6421, 0.5495], ["O", 0.3488, 0.0402, 0.4813], ["B", 0.2969, 0.2774, 0.7411], ["B", 0.5353, 0.9649, 0.8885], ["O", 0.2845, 0.5161, 0.5672], ["O", 0.7787, 0.1965, 0.9143], ["B", 0.8486, 0.9652, 0.7547]]}, "structure_after_r2scan": {"lattice_angstrom": [[10.88, 0.0, 0.0], [0.0, 10.88, 0.0], [0.0, 0.0, 32.673]], "sites_fractional": [["Si", 0.0234, 0.0164, 0.4154], ["Si", 0.2265, 0.2252, 0.4139], ["Si", 0.0038, 0.5069, 0.4132], ["Si", 0.2266, 0.7266, 0.4288], ["Si", 0.5153, 0.0058, 0.4076], ["Si", 0.7991, 0.295, 0.4107], ["Si", 0.5287, 0.5189, 0.4169], ["Si", 0.7278, 0.7279, 0.4125], ["Si", 0.1273, 0.3755, 0.3741], ["Si", 0.3717, 0.1228, 0.3724], ["Si", 0.1233, 0.8602, 0.378], ["Si", 0.3715, 0.6288, 0.3815], ["Si", 0.6328, 0.3809, 0.374], ["Si", 0.8858, 0.1298, 0.3741], ["Si", 0.6322, 0.8726, 0.37], ["Si", 0.8751, 0.6263, 0.3727], ["Si", 0.0048, 0.2529, 0.3313], ["Si", 0.2442, 0.9919, 0.3337], ["Si", 0.9998, 0.7522, 0.3323], ["Si", 0.2556, 0.5044, 0.3347], ["Si", 0.502, 0.2514, 0.3335], ["Si", 0.756, 0.0049, 0.3322], ["Si", 0.4948, 0.7467, 0.3337], ["Si", 0.7523, 0.5019, 0.3311], ["Si", 0.125, 0.125, 0.2914], ["Si", 0.375, 0.375, 0.2914], ["Si", 0.125, 0.625, 0.2914], ["Si", 0.375, 0.875, 0.2914], ["Si", 0.625, 0.125, 0.2914], ["Si", 0.875, 0.375, 0.2914], ["Si", 0.625, 0.625, 0.2914], ["Si", 0.875, 0.875, 0.2914], ["Si", 0.0, 0.0, 0.2497], ["Si", 0.25, 0.25, 0.2497], ["Si", 0.0, 0.5, 0.2497], ["Si", 0.25, 0.75, 0.2497], ["Si", 0.5, 0.0, 0.2497], ["Si", 0.75, 0.25, 0.2497], ["Si", 0.5, 0.5, 0.2497], ["Si", 0.75, 0.75, 0.2497], ["Si", 0.125, 0.375, 0.2081], ["Si", 0.375, 0.125, 0.2081], ["Si", 0.125, 0.875, 0.2081], ["Si", 0.375, 0.625, 0.2081], ["Si", 0.625, 0.375, 0.2081], ["Si", 0.875, 0.125, 0.2081], ["Si", 0.625, 0.875, 0.2081], ["Si", 0.875, 0.625, 0.2081], ["Si", 0.0, 0.25, 0.1665], ["Si", 0.25, 0.0, 0.1665], ["Si", 0.0, 0.75, 0.1665], ["Si", 0.25, 0.5, 0.1665], ["Si", 0.5, 0.25, 0.1665], ["Si", 0.75, 0.0, 0.1665], ["Si", 0.5, 0.75, 0.1665], ["Si", 0.75, 0.5, 0.1665], ["Si", 0.125, 0.125, 0.1249], ["Si", 0.375, 0.375, 0.1249], ["Si", 0.125, 0.625, 0.1249], ["Si", 0.375, 0.875, 0.1249], ["Si", 0.625, 0.125, 0.1249], ["Si", 0.875, 0.375, 0.1249], ["Si", 0.625, 0.625, 0.1249], ["Si", 0.875, 0.875, 0.1249], ["Si", 0.9942, 0.0006, 0.0858], ["Si", 0.2508, 0.2508, 0.0808], ["Si", 0.0007, 0.4995, 0.0823], ["Si", 0.2542, 0.7493, 0.0844], ["Si", 0.4957, 0.9977, 0.0834], ["Si", 0.7508, 0.2503, 0.0845], ["Si", 0.4966, 0.5013, 0.0826], ["Si", 0.7475, 0.7557, 0.0824], ["Si", 0.1223, 0.3762, 0.0384], ["Si", 0.3728, 0.1151, 0.0391], ["Si", 0.122, 0.8752, 0.0478], ["Si", 0.373, 0.6271, 0.0397], ["Si", 0.6167, 0.362, 0.0425], ["Si", 0.8686, 0.12, 0.0439], ["Si", 0.6206, 0.8803, 0.0405], ["Si", 0.8841, 0.6361, 0.0407], ["Si", 0.0072, 0.2246, 0.003], ["Si", 0.2097, 0.0138, 0.0024], ["Si", 0.0312, 0.7454, 0.0001], ["Si", 0.2254, 0.5276, 0.9989], ["Si", 0.5208, 0.2138, 0.9985], ["Si", 0.7259, 0.0251, 0.9995], ["Si", 0.5227, 0.7296, 0.9996], ["Si", 0.7182, 0.5287, 0.0161], ["B", 0.558, 0.7563, 0.5382], ["O", 0.8674, 0.2367, 0.5292], ["Ti", 0.1174, 0.7, 0.8243], ["O", 0.4986, 0.2626, 0.5016], ["O", 0.9235, 0.2682, 0.9649], ["B", 0.3481, 0.0233, 0.849], ["O", 0.2231, 0.0262, 0.8524], ["O", 0.9262, 0.0461, 0.7841], ["B", 0.1526, 0.4842, 0.6516], ["B", 0.8811, 0.7701, 0.6216], ["O", 0.7896, 0.7902, 0.4521], ["B", 0.4658, 0.2995, 0.9239], ["O", 0.9832, 0.2437, 0.6019], ["B", 0.1011, 0.9079, 0.9407], ["B", 0.5467, 0.3905, 0.6207], ["O", 0.6197, 0.0606, 0.6568], ["O", 0.1246, 0.1225, 0.4269], ["O", 0.7627, 0.1311, 0.6079], ["B", 0.5194, 0.7417, 0.9143], ["O", 0.1554, 0.4819, 0.5041], ["O", 0.9325, 0.7797, 0.5178], ["O", 0.1833, 0.5602, 0.8431], ["O", 0.6625, 0.4068, 0.5033], ["O", 0.8921, 0.5008, 0.5207], ["O", 0.0865, 0.6447, 0.5694], ["B", 0.5518, 0.3694, 0.4874], ["B", 0.3606, 0.418, 0.5717], ["O", 0.2291, 0.4196, 0.6765], ["O", 0.4937, 0.4391, 0.4583], ["B", 0.1381, 0.4564, 0.8611], ["O", 0.1746, 0.428, 0.8997], ["O", 0.2746, 0.2759, 0.4589], ["O", 0.7563, 0.2333, 0.4555], ["O", 0.847, 0.7426, 0.6627], ["Ti", 0.2346, 0.715, 0.5886], ["O", 0.0838, 0.9733, 0.9055], ["O", 0.6822, 0.2901, 0.7084], ["N", 0.1051, 0.6003, 0.4405], ["B", 0.5895, 0.2833, 0.8633], ["O", 0.947, 0.874, 0.6165], ["B", 0.9649, 0.1647, 0.7929], ["O", 0.2981, 0.7636, 0.5406], ["O", 0.4921, 0.6255, 0.8146], ["N", 0.5683, 0.2433, 0.9052], ["O", 0.6513, 0.8412, 0.5317], ["O", 0.605, 0.4055, 0.8546], ["O", 0.8416, 0.6921, 0.5931], ["B", 0.1551, 0.0706, 0.5603], ["B", 0.6748, 0.8309, 0.7618], ["B", 0.0637, 0.2983, 0.6268], ["N", 0.6383, 0.0135, 0.9064], ["Ti", 0.3436, 0.1979, 0.5011], ["O", 0.9546, 0.1926, 0.8338], ["B", 0.0624, 0.3569, 0.7592], ["O", 0.9539, 0.678, 0.8227], ["B", 0.6565, 0.3937, 0.6886], ["O", 0.4869, 0.7762, 0.9539], ["B", 0.7027, 0.9248, 0.5587], ["B", 0.1559, 0.6807, 0.6879], ["Ti", 0.8908, 0.1337, 0.572], ["O", 0.1373, 0.2327, 0.6534], ["B", 0.6528, 0.1459, 0.9248], ["O", 0.7778, 0.8954, 0.7718], ["O", 0.405, 0.7394, 0.7592], ["O", 0.0546, 0.386, 0.8405], ["O", 0.3825, 0.3704, 0.9022], ["B", 0.2847, 0.7237, 0.7493], ["O", 0.6288, 0.621, 0.9918], ["N", 0.6322, 0.1307, 0.9749], ["O", 0.9681, 0.9731, 0.4596], ["N", 0.2866, 0.6505, 0.4757], ["N", 0.7907, 0.9414, 0.9615], ["B", 0.1529, 0.9412, 0.8721], ["O", 0.7268, 0.024, 0.4758], ["O", 0.5842, 0.6821, 0.6457], ["B", 0.6753, 0.0483, 0.6199], ["B", 0.8802, 0.2466, 0.9253], ["O", 0.4528, 0.9074, 0.4395], ["O", 0.1249, 0.6346, 0.9868], ["O", 0.0457, 0.7352, 0.6977], ["O", 0.5901, 0.8043, 0.7905], ["O", 0.074, 0.4257, 0.6254], ["O", 0.8945, 0.401, 0.4368], ["O", 0.1621, 0.8568, 0.6064], ["B", 0.9071, 0.5322, 0.7494], ["O", 0.1136, 0.1244, 0.9895], ["O", 0.4219, 0.0166, 0.8825], ["O", 0.865, 0.6169, 0.7157], ["O", 0.2979, 0.3479, 0.5407], ["N", 0.005, 0.4598, 0.7431], ["O", 0.5292, 0.8298, 0.8851], ["O", 0.1912, 0.7368, 0.7761], ["Ti", 0.4916, 0.1516, 0.7892], ["B", 0.3444, 0.9384, 0.4584], ["B", 0.2118, 0.2937, 0.6807], ["O", 0.5418, 0.6225, 0.9043], ["Ti", 0.8458, 0.9018, 0.4883], ["O", 0.8105, 0.9786, 0.5473], ["N", 0.002, 0.8318, 0.9563], ["O", 0.649, 0.5073, 0.7045], ["B", 0.4925, 0.7222, 0.7884], ["O", 0.1546, 0.8215, 0.86], ["O", 0.5931, 0.1204, 0.4285], ["Ti", 0.5982, 0.5695, 0.8541], ["O", 0.1899, 0.3532, 0.7669], ["O", 0.6303, 0.6243, 0.4289], ["B", 0.6905, 0.1199, 0.4551], ["O", 0.4368, 0.2823, 0.9646], ["O", 0.2919, 0.4811, 0.9576], ["O", 0.2608, 0.6967, 0.7085], ["O", 0.95, 0.3036, 0.8961], ["N", 0.0484, 0.022, 0.5727], ["B", 0.8454, 0.6166, 0.8168], ["O", 0.2696, 0.235, 0.7114], ["O", 0.0042, 0.2419, 0.7636], ["O", 0.4824, 0.7246, 0.5062], ["O", 0.2123, 0.9251, 0.9613], ["O", 0.3967, 0.0337, 0.8105], ["O", 0.3796, 0.7014, 0.6197], ["B", 0.9852, 0.2918, 0.8567], ["O", 0.3902, 0.2697, 0.7705], ["B", 0.181, 0.5747, 0.4755], ["O", 0.5886, 0.2046, 0.8302], ["O", 0.6381, 0.3828, 0.6451], ["O", 0.7525, 0.6227, 0.845], ["O", 0.8264, 0.8587, 0.9023], ["B", 0.3562, 0.7102, 0.5076], ["O", 0.1537, 0.611, 0.6517], ["B", 0.5019, 0.6971, 0.6135], ["O", 0.827, 0.5496, 0.7821], ["B", 0.2836, 0.4275, 0.9198], ["B", 0.9292, 0.6978, 0.6929], ["B", 0.7397, 0.941, 0.9196], ["O", 0.6596, 0.7828, 0.7227], ["O", 0.6432, 0.9514, 0.5947], ["O", 0.8151, 0.0495, 0.7212], ["B", 0.882, 0.8692, 0.941], ["O", 0.5522, 0.6997, 0.5751], ["O", 0.573, 0.0796, 0.7461], ["Ti", 0.6878, 0.6631, 0.6876], ["Ti", 0.6738, 0.1206, 0.7059], ["B", 0.2321, 0.4574, 0.5342], ["O", 0.2442, 0.8675, 0.4537], ["Ti", 0.8241, 0.3692, 0.4985], ["B", 0.0534, 0.9139, 0.5982], ["N", 0.4566, 0.3902, 0.5956], ["O", 0.251, 0.1227, 0.5488], ["Ti", 0.9381, 0.6469, 0.548], ["O", 0.3466, 0.0467, 0.4799], ["B", 0.2815, 0.2877, 0.7503], ["B", 0.5313, 0.9573, 0.8907], ["O", 0.2868, 0.5254, 0.5663], ["O", 0.7799, 0.1823, 0.9164], ["B", 0.8415, 0.9973, 0.7588]]}, "definitions": "The barrier for holes is the channel's valence edge less the insulator's, and that for electrons is the insulator's conduction edge less the channel's. By our own rule, the glass's valence edge passes over one filled level for every 20 anions, which in oxides usually puts it 0.2 to 0.7 eV under the highest, and with nitrogen can put it further. Its conduction edge passes over up to as many empty levels that are spread over fewer than ten atoms.", "run_times": ["r²SCAN and HSE06 on the channel's crystal in our DFT code (8 atoms): 26 s on 16 vCPUs (Intel Xeon).", "melt, quench and vibrations of the glass with PET-MAD, 6 runs (126 atoms): 2,942 to 3,735 s each on 4 vCPUs (AMD EPYC).", "r²SCAN relaxation of the glass in our DFT code, 6 runs (126 atoms): 288 to 784 s each on 16 vCPUs (AMD EPYC, Intel Xeon).", "levels of the glass in our DFT code, once with HSE06 and twice with dielectric-dependent PBE0, 6 runs (126 atoms): 261 to 479 s each on 16 vCPUs (AMD EPYC, Intel Xeon).", "melt and quench of the insulator on the channel with PET-MAD, 10 runs (242 atoms): 743 to 1,336 s each on 16 vCPUs (AMD EPYC, Intel Xeon).", "r²SCAN relaxation of the stack in our DFT code, 10 runs (242 atoms): 150 to 382 s each on 16 vCPUs (AMD EPYC, Intel Xeon)."]}